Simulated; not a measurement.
{"formula": "Rb2Ni3Te4", "space_group": "Fmmm", "property": "electric field gradients and quadrupole couplings", "method": {"name": "r²SCAN+rVV10", "program": "our DFT code", "known_error": "In our tests on 74 crystals, 83 quadrupole couplings of various elements lay typically 10% from the measured ones, and within 25% four times in five, though small ones can be far off."}, "notes": ["The gradients are for atoms at rest. Vzz is the tensor's principal value of largest size. A coupling is the size of eQVzz/h, for the isotope's tabulated quadrupole moment Q (Stone, IAEA, INDC(NDS)-0833, 2021). A site's number counts its element's sites in the structure's order.", "Spin–orbit coupling is left out, which can move the gradients at and beside Te. In our tests it moved some heavy elements' by next to nothing, and Bi's in Bi₂Se₃ by over half.", "The remaining notes are on the crystal's structure and ground state.", "Without spin–orbit coupling, a narrow gap in r²SCAN+rVV10 of a compound of Sb, Te, Hg or Tl can be too wide as well as too narrow."], "caution": "Some of these results are doubtful; see the notes after them.", "values": {"sites": {"Rb": {"Vzz_1e21_V_per_m2": 3.17, "asymmetry": 0.53, "Vzz_axis": "along c (towards a neighbouring Rb)", "isotope": "87Rb", "quadrupole_coupling_size_MHz": 10.2, "highest_NQR_line_MHz": 5.35}, "Ni1": {"Vzz_1e21_V_per_m2": -8.6, "asymmetry": 0.6, "isotope": "61Ni", "quadrupole_coupling_size_MHz": 33.7, "highest_NQR_line_MHz": 17.8}, "Ni2": {"Vzz_1e21_V_per_m2": -10.5, "asymmetry": 0.42, "isotope": "61Ni", "quadrupole_coupling_size_MHz": 41.1, "highest_NQR_line_MHz": 21.1}, "Te": {"Vzz_1e21_V_per_m2": -3.83, "asymmetry": 0.38}}}, "structure": {"cell": {"a": 6.482, "b": 11.326, "c": 13.947}, "sites": [["Rb", "8i", 0, 0, 0.3575], ["Ni", "4a", 0, 0, 0], ["Ni", "8e", 0.25, 0.25, 0], ["Te", "16m", 0, 0.1655, 0.1178]], "relaxed_in": "r²SCAN+rVV10", "starting_structure": "a calculated one from the Alexandria database"}, "ground_state": {"method": "r²SCAN+rVV10", "program": "our DFT code", "energy_above_hull_meV_per_atom": 33, "magnetic_order": "none"}, "notes_on_the_results": {"notes": ["The gradient at Ni1 and Ni2 is less sure than the known error says. In our repeats of gradients over 0.3 × 10²¹ V/m² that passed our other checks, our DFT code's and VASP's sizes differed by over a quarter at 17 of 48 sites of Ni and 12 of 44 of Ir, against 4% of all others."]}, "run_times": {"this_property": ["Our DFT code, r²SCAN+rVV10 single point with electric field gradients (9 atoms, 192 k-points): 53 s on 4 vCPUs (Intel Xeon)."]}}